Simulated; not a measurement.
{"material": "amorphous B₆₄H₂₉N₇ at 2.025 g/cm³", "family": "covalent amorphous films", "design": {"base": "B", "second": "H", "second_percent": 29, "third": "N", "third_percent": 7, "fourth": null, "fourth_percent": 0, "packing": 91}, "nominal_atomic_percent": {"B": 64.0, "H": 29.0, "N": 7.0}, "method": "One cell of this glass, which learned potentials quenched from the melt and DFT then relaxed. One cell's values scatter about the glass's. Springs hindered gas molecules from forming while it was hot, and where there is Si they also hinder any O from bonding to C or H. The density is an input. So fast a quench leaves far more dangling bonds than a real film has, and the composition may really crystallise or unmix. VASP then calculated the cells in r²SCAN+rVV10 at one k-point, without spin. A learned potential proposes how the ions follow a strain or a field, and directions in which it slides are pinned. That can leave one cell's modulus a fifth too high. The moduli are Voigt's averages, an upper bound. Neighbours are counted within 0.4 Å of the sum of their covalent radii but not across four-membered rings, and their means are over the atoms other than hydrogen. The mean bond length averages each kind of bond's median, and leaves out bonds to hydrogen. The formation energy is from the elements' crystals and molecules, with no correction. The electrons' responses are plain r²SCAN's. The spectrum is of independent electrons on a finer mesh, with the empty bands raised by HSE06's shift. The index is at 633 nm, from ε∞ in a finite field, with that spectrum's dispersion.", "check_against_measurements": {"summary": "Against measurements on deposited films, at their measured densities, this method's mean error, and its root-mean-square error in a change, were: Young's modulus 15% high and 31% (9 cases, and 4 with no value); index 31% high and 76% (10 cases, and 7 with no value); dielectric constant κ 4% low and 23% (13 cases, and 1 with no value). Over amorphous materials of all sorts, they were 1% high and 2% for 50 bond lengths, and 1% high and 13% for 53 coordination numbers. The index did no better than predicting no change. No formation energy or thermal conductivity was compared.", "properties": {"Young's modulus": {"bar": "missed, with an error in a change of 31%, against a bar of 22% and 143% for predicting no change", "least_change_taken_as_resolved": "37%"}, "dielectric constant κ": {"bar": "missed, with an error in a change of 23%, against a bar of 15% and 40% for predicting no change", "least_change_taken_as_resolved": "27%"}, "mean bond length": {"bar": "missed, with an error in a change of 2.7% among films, against a bar of 2% and 22% for predicting no change", "least_change_taken_as_resolved": "4%"}, "mean coordination number": {"bar": "missed, with an error in a change of 13% (15% among films), against a bar of 10% and 69% for predicting no change", "least_change_taken_as_resolved": "17%"}}, "failed": {"refractive index": "an error in a change of 76%, against a bar of 3.5% and 18% for predicting no change"}}, "caution": "Some of these results are doubtful; see the notes after them.", "atoms_in_the_cell": {"B": 82, "H": 37, "N": 9}, "density_g_per_cm3": 2.025, "youngs_modulus_gpa": 213.859, "mean_coordination": 5.791, "mean_bond_length_angstrom": 1.754, "formation_energy_ev_per_atom": -0.057, "pressure_gpa": 8.143, "bulk_modulus_gpa": 132.023, "shear_modulus_gpa": 86.933, "hse06_gap_between_levels_at_gamma_ev": 0.857, "failures": ["It gave no response to a field. Its ε∞ was very uneven or far too large, as a level in the gap can make it, and is left out."], "structure_from_the_learned_potential": {"cubic_cell_side_angstrom": 9.513, "positions_angstrom": {"B": [[5.488, 5.015, 6.746], [5.473, 5.091, 9.468], [9.509, 8.625, 9.015], [1.114, 8.354, 2.28], [3.574, 4.242, 1.8], [0.645, 0.603, 1.907], [1.604, 3.754, 7.416], [2.791, 0.308, 7.888], [5.622, 0.039, 8.741], [2.698, 8.084, 7.801], [0.489, 2.806, 8.471], [6.146, 3.783, 3.477], [7.958, 5.815, 5.334], [4.307, 8.867, 7.486], [8.625, 0.492, 8.308], [8.683, 7.08, 8.836], [8.592, 4.225, 4.942], [0.108, 5.643, 8.98], [8.305, 0.174, 0.559], [4.604, 3.852, 4.194], [7.544, 3.109, 4.087], [2.975, 9.156, 4.502], [1.136, 1.587, 3.443], [7.144, 7.197, 0.21], [5.591, 5.34, 3.861], [8.609, 8.336, 7.575], [4.292, 8.962, 3.265], [1.482, 8.295, 3.975], [3.336, 1.494, 1.331], [5.926, 2.707, 4.878], [5.03, 3.952, 1.097], [7.015, 4.251, 7.442], [2.825, 7.977, 2.753], [7.207, 7.277, 7.9], [3.745, 3.005, 0.528], [4.057, 7.14, 8.143], [0.769, 4.946, 0.991], [2.468, 8.436, 1.096], [5.652, 7.808, 8.592], [4.765, 2.512, 7.403], [4.643, 3.597, 5.954], [3.096, 1.613, 9.145], [7.072, 5.9, 6.829], [4.131, 0.953, 4.016], [1.631, 1.917, 1.733], [9.361, 5.857, 2.063], [2.06, 0.529, 0.712], [6.354, 2.656, 8.175], [1.703, 8.747, 9.08], [2.364, 4.345, 0.591], [2.739, 4.719, 8.336], [2.706, 7.222, 9.365], [6.741, 4.018, 9.131], [5.521, 8.506, 0.653], [4.05, 8.889, 1.577], [6.471, 0.466, 0.746], [7.079, 9.215, 7.547], [6.102, 6.125, 5.392], [1.068, 3.204, 0.724], [8.389, 4.648, 6.583], [6.103, 3.199, 6.542], [7.726, 3.028, 5.873], [4.68, 5.585, 1.491], [4.482, 5.215, 5.263], [1.819, 5.823, 9.333], [4.52, 0.898, 2.364], [7.498, 4.859, 3.78], [7.151, 8.558, 1.372], [1.345, 0.32, 4.72], [2.231, 3.074, 8.875], [4.328, 1.017, 8.064], [9.206, 3.967, 9.495], [4.983, 3.557, 8.929], [1.301, 5.445, 7.71], [4.371, 5.238, 8.087], [3.06, 2.131, 3.013], [8.649, 7.925, 0.805], [9.507, 4.369, 7.778], [4.552, 6.543, 0.033], [0.335, 9.466, 3.435], [7.009, 1.087, 8.712], [2.601, 1.411, 4.544]], "H": [[5.948, 3.652, 2.168], [5.861, 7.292, 5.334], [2.611, 4.092, 3.685], [5.129, 1.06, 5.857], [1.134, 7.348, 4.591], [7.431, 6.315, 2.447], [6.628, 1.337, 2.646], [8.698, 9.316, 3.695], [5.255, 8.441, 3.72], [2.07, 7.804, 6.844], [7.826, 2.732, 0.908], [2.581, 5.723, 5.977], [7.799, 4.311, 1.441], [0.773, 0.357, 5.742], [0.702, 1.214, 7.245], [0.502, 2.517, 3.774], [2.22, 0.809, 7.0], [3.366, 8.597, 5.449], [8.595, 6.769, 5.027], [2.675, 2.15, 5.458], [4.759, 8.756, 6.408], [5.337, 7.121, 2.767], [3.041, 6.821, 2.858], [6.782, 9.487, 6.438], [0.218, 4.146, 4.625], [3.201, 6.849, 4.954], [1.214, 6.222, 6.83], [7.14, 8.462, 2.562], [6.105, 0.566, 4.664], [9.157, 8.216, 6.532], [1.812, 3.327, 6.338], [8.949, 0.98, 1.371], [6.934, 6.164, 0.708], [8.066, 2.269, 3.428], [8.867, 7.625, 2.807], [8.244, 2.032, 6.221], [5.836, 2.259, 1.568]], "N": [[3.399, 3.623, 3.217], [3.223, 5.882, 5.216], [9.459, 7.381, 2.01], [7.843, 3.698, 0.597], [5.288, 6.123, 2.68], [8.079, 5.546, 2.616], [5.382, 1.262, 4.87], [0.053, 1.531, 7.95], [5.931, 1.299, 1.899]]}}, "structure_relaxed_by_dft": {"cubic_cell_side_angstrom": 9.513, "positions_angstrom": {"B": [[5.487, 4.983, 6.696], [5.566, 5.021, 9.461], [9.512, 8.624, 9.015], [1.068, 8.323, 2.339], [3.596, 4.135, 1.794], [0.647, 0.608, 1.95], [1.66, 3.8, 7.408], [2.744, 0.414, 7.993], [5.667, 0.131, 8.759], [2.772, 8.2, 7.912], [0.523, 2.855, 8.448], [6.17, 3.75, 3.454], [7.941, 5.863, 5.282], [4.369, 8.952, 7.588], [8.659, 0.512, 8.32], [8.709, 7.103, 8.847], [8.618, 4.283, 4.887], [0.151, 5.703, 8.975], [8.255, 0.237, 0.571], [4.59, 3.836, 4.179], [7.539, 3.079, 4.158], [2.934, 9.085, 4.486], [1.09, 1.567, 3.479], [7.038, 7.262, 0.183], [5.59, 5.318, 3.807], [8.672, 8.328, 7.574], [4.261, 8.913, 3.223], [1.403, 8.267, 4.034], [3.28, 1.502, 1.361], [5.82, 2.68, 4.8], [5.063, 3.897, 1.074], [7.061, 4.187, 7.302], [2.763, 7.978, 2.854], [7.245, 7.269, 7.854], [3.735, 2.95, 0.478], [4.188, 7.425, 8.433], [0.81, 4.975, 1.021], [2.421, 8.48, 1.153], [5.82, 7.94, 8.51], [4.79, 2.54, 7.359], [4.66, 3.547, 5.878], [3.075, 1.624, 9.196], [7.095, 5.899, 6.795], [4.085, 0.913, 4.002], [1.573, 1.951, 1.762], [9.346, 5.862, 2.046], [2.032, 0.565, 0.694], [6.429, 2.613, 8.089], [1.685, 8.746, 9.121], [2.374, 4.325, 0.616], [2.8, 4.725, 8.389], [2.689, 7.3, 9.459], [6.822, 3.991, 9.045], [5.559, 8.556, 0.616], [4.06, 8.849, 1.529], [6.429, 0.495, 0.748], [7.055, 9.153, 7.55], [6.084, 6.143, 5.377], [1.062, 3.222, 0.705], [8.456, 4.724, 6.555], [6.12, 3.181, 6.456], [7.875, 3.131, 5.939], [4.698, 5.505, 1.416], [4.529, 5.227, 5.215], [1.891, 5.842, 9.369], [4.474, 0.878, 2.356], [7.483, 4.864, 3.735], [7.123, 8.58, 1.4], [1.292, 0.323, 4.761], [2.227, 3.102, 8.905], [4.335, 1.106, 8.103], [9.239, 4.033, 9.475], [5.085, 3.464, 8.917], [1.391, 5.509, 7.733], [4.488, 5.001, 8.093], [3.053, 2.093, 3.024], [8.587, 7.96, 0.825], [0.065, 4.437, 7.756], [4.1, 6.091, 9.419], [0.277, 9.445, 3.473], [7.088, 1.104, 8.674], [2.572, 1.372, 4.56]], "H": [[6.008, 3.643, 2.165], [5.793, 7.303, 5.327], [2.621, 4.099, 3.682], [5.15, 0.989, 5.816], [1.028, 7.326, 4.653], [7.342, 6.235, 2.318], [6.602, 1.266, 2.676], [8.624, 9.301, 3.678], [5.244, 8.421, 3.679], [2.358, 7.826, 6.87], [7.913, 2.713, 0.848], [2.615, 5.668, 5.948], [7.794, 4.31, 1.403], [0.714, 0.43, 5.779], [0.799, 1.188, 7.349], [0.458, 2.494, 3.82], [2.218, 0.88, 7.055], [3.368, 8.56, 5.439], [8.523, 6.834, 4.918], [2.687, 2.112, 5.47], [4.737, 8.825, 6.476], [4.931, 7.026, 2.827], [2.945, 6.809, 2.893], [6.76, 9.456, 6.442], [0.23, 4.227, 4.499], [3.2, 6.841, 4.977], [1.361, 6.311, 6.869], [7.064, 8.49, 2.588], [6.088, 0.535, 4.583], [9.24, 8.206, 6.542], [1.903, 3.392, 6.327], [8.9, 1.015, 1.39], [6.766, 6.219, 0.644], [8.046, 2.178, 3.556], [8.797, 7.581, 2.831], [8.388, 2.125, 6.268], [5.864, 2.277, 1.67]], "N": [[3.396, 3.595, 3.219], [3.219, 5.85, 5.158], [9.392, 7.39, 2.023], [7.881, 3.687, 0.55], [5.265, 6.101, 2.62], [8.035, 5.504, 2.528], [5.359, 1.209, 4.832], [0.083, 1.547, 7.969], [5.903, 1.298, 1.93]]}}, "notes_on_the_results": {"known_limit": "A later test found that the cells of amorphous B₆₄H₂₉N₇ at 2.025 g/cm³ (a packing of 91) have partly unmixed. On average, B is 83% of the atoms in a cell's richer half and 45% in the other, where a random mix would give about 71% and 57%. The means over the cells may therefore depend on their size, and needn't be a uniform film's. "}, "run_times": ["melt and quenches on learned NEPs in LAMMPS, and an anneal on PET-MAD-S 1.6, 6 runs (124 to 128 atoms): 8,366 to 9,520 s each on 4 vCPUs (AMD EPYC).", "r²SCAN+rVV10 relaxation in VASP, 5 runs (124 to 128 atoms): 496 to 1,037 s each on 16 vCPUs (AMD EPYC, Intel Xeon).", "r²SCAN response to a field in VASP, 4 runs (124 to 128 atoms): 367 to 1,122 s each on 16 vCPUs (AMD EPYC, Intel Xeon).", "r²SCAN+rVV10 force constants in VASP, 3 runs (124 to 128 atoms): 431 to 805 s each on 16 vCPUs (AMD EPYC, Intel Xeon).", "r²SCAN+rVV10 elastic constants in VASP, 5 runs (124 to 128 atoms): 741 to 1,319 s each on 16 vCPUs (AMD EPYC, Intel Xeon).", "HSE06 levels in VASP, 4 runs (124 to 128 atoms): 51 to 84 s each on 16 vCPUs (AMD EPYC, Intel Xeon).", "r²SCAN optical spectrum in VASP, 4 runs (124 to 128 atoms): 130 to 311 s each on 16 vCPUs (AMD EPYC, Intel Xeon).", "r²SCAN+rVV10 force constants in VASP, with no result: 439 s on 16 vCPUs (AMD EPYC)."]}